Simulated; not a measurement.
{"series": "Responses to fields and strains: ZrO2 with 4 X on cation sites, in a cell of 32 formula units, stress-free", "what_changes": "the element X", "about": "These values are gathered from the members' own records, and the series may have further members that aren't given here. A pair of members is compared in the methods that have both. The methods disagree on it if two put it in opposite orders, each by more than any stated margin, and it's otherwise too close to tell if one is within that margin. Signs are counted likewise. A percentage is null where the mean size is within the margin. Agreement between methods doesn't show that they're right.", "quantities": [{"quantity": "the polar phase's mean static permittivity", "methods_and_checks": ["DFT, for one domain at 0 K, from structures that the learned potential PET-MAD proposed. Each functional has its own relaxations. Against measurements, the static permittivity of stress-free cells in r²SCAN+rVV10 had errors of −31 to +145% (8 values) in HfO2 and its alloys and −11 to +27% (6 values) in ZrO2 and its alloys."], "members": [{"member": "Si", "note": "No value in r²SCAN+rVV10. It relaxed to a structure nearer to the tetragonal phase."}, {"member": "Ge", "note": "No value in r²SCAN+rVV10. It relaxed to a structure nearer to the tetragonal phase."}, {"member": "Ce", "r²SCAN+rVV10": 27.9, "r²SCAN": 28.8, "PBEsol": 29.5, "LDA": 27.8, "HSE06": 27.7}, {"member": "Ti", "r²SCAN+rVV10": 31.0, "r²SCAN": 33.4, "PBEsol": 32.0, "LDA": 28.4, "HSE06": 34.5}, {"member": "Sn", "r²SCAN+rVV10": 25.2, "r²SCAN": 25.9, "PBEsol": 26.4, "LDA": 24.3, "HSE06": 24.9}, {"member": "C", "note": "No value in r²SCAN+rVV10. It relaxed to a structure nearer to the tetragonal phase."}, {"member": "Te", "r²SCAN+rVV10": 29.4, "r²SCAN": 30.3, "PBEsol": 30.3, "LDA": 28.1, "HSE06": 28.8}], "agreement": {"margin": 0.3, "all methods": {"on_each_member's_sign": {"agree": 4, "disagree": 0}, "on_each_pair's_order": {"agree": 4, "disagree": 0, "too_close_to_tell": 2}}, "r²SCAN against r²SCAN+rVV10": {"on_each_member's_sign": {"agree": 4, "disagree": 0}, "on_each_pair's_order": {"agree": 6, "disagree": 0}, "mean_difference": 1.23, "mean_absolute_difference_as_percent_of_the_mean_size": 4.3, "mean_absolute_difference_in_changes_between_members_as_percent_of_their_mean_size": 27.0}, "PBEsol against r²SCAN+rVV10": {"on_each_member's_sign": {"agree": 4, "disagree": 0}, "on_each_pair's_order": {"agree": 6, "disagree": 0}, "mean_difference": 1.18, "mean_absolute_difference_as_percent_of_the_mean_size": 4.1, "mean_absolute_difference_in_changes_between_members_as_percent_of_their_mean_size": 12.2}, "LDA against r²SCAN+rVV10": {"on_each_member's_sign": {"agree": 4, "disagree": 0}, "on_each_pair's_order": {"agree": 4, "disagree": 0, "too_close_to_tell": 2}, "mean_difference": -1.22, "mean_absolute_difference_as_percent_of_the_mean_size": 4.3, "mean_absolute_difference_in_changes_between_members_as_percent_of_their_mean_size": 41.8}, "HSE06 against r²SCAN+rVV10": {"on_each_member's_sign": {"agree": 4, "disagree": 0}, "on_each_pair's_order": {"agree": 6, "disagree": 0}, "mean_difference": 0.6, "mean_absolute_difference_as_percent_of_the_mean_size": 4.1, "mean_absolute_difference_in_changes_between_members_as_percent_of_their_mean_size": 65.6}}}, {"quantity": "the polar phase's e33, in C/m²", "methods_and_checks": ["DFT, for one domain at 0 K, from structures that the learned potential PET-MAD proposed. Each functional has its own relaxations. Signs are for an axis along the polarisation, as counted from the fluorite structure. This quantity wasn't checked against measurements in HfO2 or ZrO2."], "members": [{"member": "Si", "note": "No value in r²SCAN+rVV10. It relaxed to a structure nearer to the tetragonal phase."}, {"member": "Ge", "note": "No value in r²SCAN+rVV10. It relaxed to a structure nearer to the tetragonal phase."}, {"member": "Ce", "r²SCAN+rVV10": -1.84, "r²SCAN": -1.59, "PBEsol": -1.67, "LDA": -1.9, "HSE06": -1.49}, {"member": "Ti", "r²SCAN+rVV10": -2.85, "r²SCAN": -2.67, "PBEsol": -2.51, "LDA": -2.15, "HSE06": -3.21}, {"member": "Sn", "r²SCAN+rVV10": -2.62, "r²SCAN": -2.47, "PBEsol": -2.32, "LDA": -2.24, "HSE06": -2.27}, {"member": "C", "note": "No value in r²SCAN+rVV10. It relaxed to a structure nearer to the tetragonal phase."}, {"member": "Te", "r²SCAN+rVV10": -0.86, "r²SCAN": -0.71, "PBEsol": -0.88, "LDA": -1.1, "HSE06": -0.69}], "agreement": {"margin": 0.015, "all methods": {"on_each_member's_sign": {"agree": 4, "disagree": 0}, "on_each_pair's_order": {"agree": 5, "disagree": 1}}, "r²SCAN against r²SCAN+rVV10": {"on_each_member's_sign": {"agree": 4, "disagree": 0}, "on_each_pair's_order": {"agree": 6, "disagree": 0}, "mean_difference": 0.183, "mean_absolute_difference_as_percent_of_the_mean_size": 8.9, "mean_absolute_difference_in_changes_between_members_as_percent_of_their_mean_size": 4.9}, "PBEsol against r²SCAN+rVV10": {"on_each_member's_sign": {"agree": 4, "disagree": 0}, "on_each_pair's_order": {"agree": 6, "disagree": 0}, "mean_difference": 0.198, "mean_absolute_difference_as_percent_of_the_mean_size": 10.2, "mean_absolute_difference_in_changes_between_members_as_percent_of_their_mean_size": 17.9}, "LDA against r²SCAN+rVV10": {"on_each_member's_sign": {"agree": 4, "disagree": 0}, "on_each_pair's_order": {"agree": 5, "disagree": 1}, "mean_difference": 0.195, "mean_absolute_difference_as_percent_of_the_mean_size": 16.9, "mean_absolute_difference_in_changes_between_members_as_percent_of_their_mean_size": 48.3}, "HSE06 against r²SCAN+rVV10": {"on_each_member's_sign": {"agree": 4, "disagree": 0}, "on_each_pair's_order": {"agree": 6, "disagree": 0}, "mean_difference": 0.128, "mean_absolute_difference_as_percent_of_the_mean_size": 15.1, "mean_absolute_difference_in_changes_between_members_as_percent_of_their_mean_size": 34.2}}}, {"quantity": "the polar phase's d33 with its plane clamped, in pm/V", "methods_and_checks": ["DFT, for one domain at 0 K, from structures that the learned potential PET-MAD proposed. Each functional has its own relaxations. Signs are for an axis along the polarisation, as counted from the fluorite structure. This quantity wasn't checked against measurements in HfO2 or ZrO2."], "members": [{"member": "Si", "note": "No value in r²SCAN+rVV10. It relaxed to a structure nearer to the tetragonal phase."}, {"member": "Ge", "note": "No value in r²SCAN+rVV10. It relaxed to a structure nearer to the tetragonal phase."}, {"member": "Ce", "r²SCAN+rVV10": -5.04, "r²SCAN": -4.3, "PBEsol": -4.67, "LDA": -5.08, "HSE06": -3.84}, {"member": "Ti", "note": "Its own record lists a doubt. The polar phase's softest strain has a modulus of 66 GPa in r²SCAN+rVV10, 55 GPa in r²SCAN, 62 GPa in PBEsol, 78 GPa in LDA and 40 GPa in HSE06, so the constants d that involve it are uncertain.", "r²SCAN+rVV10": -8.62, "r²SCAN": -7.67, "PBEsol": -7.77, "LDA": -6.0, "HSE06": -9.13}, {"member": "Sn", "r²SCAN+rVV10": -7.62, "r²SCAN": -7.09, "PBEsol": -6.86, "LDA": -6.26, "HSE06": -6.2}, {"member": "C", "note": "No value in r²SCAN+rVV10. It relaxed to a structure nearer to the tetragonal phase."}, {"member": "Te", "r²SCAN+rVV10": -2.55, "r²SCAN": -2.13, "PBEsol": -2.65, "LDA": -3.19, "HSE06": -1.99}], "agreement": {"margin": 0.05, "all methods": {"on_each_member's_sign": {"agree": 4, "disagree": 0}, "on_each_pair's_order": {"agree": 5, "disagree": 1}}, "r²SCAN against r²SCAN+rVV10": {"on_each_member's_sign": {"agree": 4, "disagree": 0}, "on_each_pair's_order": {"agree": 6, "disagree": 0}, "mean_difference": 0.66, "mean_absolute_difference_as_percent_of_the_mean_size": 11.1, "mean_absolute_difference_in_changes_between_members_as_percent_of_their_mean_size": 8.7}, "PBEsol against r²SCAN+rVV10": {"on_each_member's_sign": {"agree": 4, "disagree": 0}, "on_each_pair's_order": {"agree": 6, "disagree": 0}, "mean_difference": 0.47, "mean_absolute_difference_as_percent_of_the_mean_size": 8.7, "mean_absolute_difference_in_changes_between_members_as_percent_of_their_mean_size": 15.6}, "LDA against r²SCAN+rVV10": {"on_each_member's_sign": {"agree": 4, "disagree": 0}, "on_each_pair's_order": {"agree": 5, "disagree": 1}, "mean_difference": 0.825, "mean_absolute_difference_as_percent_of_the_mean_size": 19.6, "mean_absolute_difference_in_changes_between_members_as_percent_of_their_mean_size": 53.8}, "HSE06 against r²SCAN+rVV10": {"on_each_member's_sign": {"agree": 4, "disagree": 0}, "on_each_pair's_order": {"agree": 6, "disagree": 0}, "mean_difference": 0.667, "mean_absolute_difference_as_percent_of_the_mean_size": 15.5, "mean_absolute_difference_in_changes_between_members_as_percent_of_their_mean_size": 30.9}}}, {"quantity": "the tetragonal phase's mean static permittivity", "methods_and_checks": ["DFT, for one domain at 0 K, from structures that the learned potential PET-MAD proposed. Each functional has its own relaxations. Against measurements, the static permittivity of stress-free cells in r²SCAN+rVV10 had errors of −31 to +145% (8 values) in HfO2 and its alloys and −11 to +27% (6 values) in ZrO2 and its alloys."], "members": [{"member": "Si", "note": "In every method the tetragonal cell has distorted with the cell's own period, and only 46 to 54% of the Hf and Zr that could have eight bonds keep them. That can halve its permittivity.", "r²SCAN+rVV10": 28.0, "r²SCAN": 28.5, "PBEsol": 30.0, "LDA": 27.3, "HSE06": 27.4}, {"member": "Ge", "note": "In every method the tetragonal cell has distorted with the cell's own period, and only 50 to 79% of the Hf and Zr that could have eight bonds keep them. That can halve its permittivity.", "r²SCAN+rVV10": 35.7, "r²SCAN": 39.0, "PBEsol": 37.4, "LDA": 35.2, "HSE06": 34.5}, {"member": "Ce", "r²SCAN+rVV10": 46.2, "r²SCAN": 54.7, "PBEsol": 47.7, "LDA": 37.5, "HSE06": 51.1}, {"member": "Ti", "note": "In r²SCAN, PBEsol and HSE06 the tetragonal cell has distorted with the cell's own period, and only 61 to 79% of the Hf and Zr that could have eight bonds keep them. That can halve its permittivity.", "r²SCAN+rVV10": 49.7, "r²SCAN": 52.9, "PBEsol": 52.5, "LDA": 51.6, "HSE06": 52.4}, {"member": "Sn", "note": "In r²SCAN the tetragonal cell has distorted with the cell's own period, and only 71% of the Hf and Zr that could have eight bonds keep them. That can halve its permittivity. The other methods are in a less distorted form.", "r²SCAN+rVV10": 61.5, "r²SCAN": 111.3, "PBEsol": 60.4, "LDA": 48.5}, {"member": "C", "note": "No value in r²SCAN+rVV10. It distorted past our own limits for counting it as that phase."}, {"member": "Te", "note": "In r²SCAN+rVV10, r²SCAN, LDA and HSE06 the tetragonal cell has distorted with the cell's own period, and only 29 to 79% of the Hf and Zr that could have eight bonds keep them. That can halve its permittivity. In r²SCAN+rVV10 the tetragonal cell would deform if it were wholly free, so its permittivity is only that of a held cell. The other methods weren't tested for that. The tetragonal phase's atoms moved further after its cell was relaxed, which leaves a stress of 1.0 GPa in LDA.", "PBEsol": 56.1, "LDA": 42.0, "HSE06": 48.3}]}, {"quantity": "the monoclinic phase's mean static permittivity", "methods_and_checks": ["DFT, for one domain at 0 K, from structures that the learned potential PET-MAD proposed. Each functional has its own relaxations. Against measurements, the static permittivity of stress-free cells in r²SCAN+rVV10 had errors of −31 to +145% (8 values) in HfO2 and its alloys and −11 to +27% (6 values) in ZrO2 and its alloys."], "members": [{"member": "Si", "note": "In r²SCAN+rVV10, r²SCAN and HSE06 the monoclinic cell lies 25 to 35% of the way from the pure phase to the polar phase or the tetragonal phase, so its permittivity can be far from an undistorted one's. Of two searches for the stress-free monoclinic phase, before any neutral vacancy was added, the less distorted cell was kept, which lay 35% of the way to another phase or variant. The other, at 41%, was 3 meV per formula unit lower in r²SCAN+rVV10.", "r²SCAN+rVV10": 21.7, "r²SCAN": 21.8, "PBEsol": 21.1, "LDA": 19.7, "HSE06": 21.2}, {"member": "Ge", "note": "In r²SCAN+rVV10, r²SCAN, LDA and HSE06 the monoclinic cell lies 29 to 37% of the way from the pure phase to the tetragonal phase, so its permittivity can be far from an undistorted one's.", "r²SCAN+rVV10": 20.6, "r²SCAN": 20.6, "PBEsol": 20.6, "LDA": 19.9, "HSE06": 20.0}, {"member": "Ce", "r²SCAN+rVV10": 21.5, "r²SCAN": 21.8, "PBEsol": 22.3, "LDA": 21.0, "HSE06": 20.8}, {"member": "Ti", "r²SCAN+rVV10": 22.4, "r²SCAN": 22.6, "PBEsol": 22.9, "LDA": 21.7, "HSE06": 21.9}, {"member": "Sn", "r²SCAN+rVV10": 19.3, "r²SCAN": 20.0, "PBEsol": 20.2, "LDA": 19.0, "HSE06": 19.5}, {"member": "C", "r²SCAN+rVV10": 16.7, "r²SCAN": 17.2, "PBEsol": 17.6, "LDA": 16.5, "HSE06": 16.7}, {"member": "Te", "r²SCAN+rVV10": 23.8, "r²SCAN": 24.5, "PBEsol": 24.6, "LDA": 23.3, "HSE06": 24.9}], "agreement": {"margin": 0.2, "all methods": {"on_each_member's_sign": {"agree": 7, "disagree": 0}, "on_each_pair's_order": {"agree": 19, "disagree": 1, "too_close_to_tell": 1}}, "r²SCAN against r²SCAN+rVV10": {"on_each_member's_sign": {"agree": 7, "disagree": 0}, "on_each_pair's_order": {"agree": 20, "disagree": 0, "too_close_to_tell": 1}, "mean_difference": 0.357, "mean_absolute_difference_as_percent_of_the_mean_size": 1.7, "mean_absolute_difference_in_changes_between_members_as_percent_of_their_mean_size": 12.6}, "PBEsol against r²SCAN+rVV10": {"on_each_member's_sign": {"agree": 7, "disagree": 0}, "on_each_pair's_order": {"agree": 20, "disagree": 0, "too_close_to_tell": 1}, "mean_difference": 0.471, "mean_absolute_difference_as_percent_of_the_mean_size": 3.1, "mean_absolute_difference_in_changes_between_members_as_percent_of_their_mean_size": 23.1}, "LDA against r²SCAN+rVV10": {"on_each_member's_sign": {"agree": 7, "disagree": 0}, "on_each_pair's_order": {"agree": 19, "disagree": 0, "too_close_to_tell": 2}, "mean_difference": -0.7, "mean_absolute_difference_as_percent_of_the_mean_size": 3.4, "mean_absolute_difference_in_changes_between_members_as_percent_of_their_mean_size": 22.4}, "HSE06 against r²SCAN+rVV10": {"on_each_member's_sign": {"agree": 7, "disagree": 0}, "on_each_pair's_order": {"agree": 20, "disagree": 0, "too_close_to_tell": 1}, "mean_difference": -0.143, "mean_absolute_difference_as_percent_of_the_mean_size": 2.5, "mean_absolute_difference_in_changes_between_members_as_percent_of_their_mean_size": 26.2}}}]}